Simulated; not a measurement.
{"series": "on hydroxylated β-Ga₂O₃(010), with 5.8 terminal OH and 5.8 bridging OH per nm²: first GaL₃ binds at O–H and loses L as HL; and in this step H₂O replaces the grafted group's L with OH, releasing HL", "what_changes": "the ligand L", "about": "These values are gathered from the members' own records, and the series may have further members that aren't given here. A pair of members is compared in the methods that have both. The methods disagree on it if two put it in opposite orders, each by more than any stated margin, and it's otherwise too close to tell if one is within that margin. Signs are counted likewise. A percentage is null where the mean size is within the margin. Agreement between methods doesn't show that they're right.", "quantities": [{"quantity": "the barrier from the lowest earlier minimum on the surface to the saddle, in eV"}, {"quantity": "the largest rise on the whole way from the reactants to the products, any desorption included, in eV"}, {"quantity": "the saddle's energy from the gas, in eV"}, {"quantity": "the adsorption energy, in eV", "methods_and_checks": ["Plane-wave PAW DFT on slabs in the DFT code, with no zero-point terms. A learned potential proposed the structures, r²SCAN+rVV10 converged them, and any other method is a single point on those. This sort of step missed our check against measurements. Against 4 measured apparent activation energies, of silanes with silica's OH and of water with Al–CH₃, with zero-point terms added, r²SCAN+rVV10 was off by 0.27 eV on average (31% of their mean size), and too low in 2. On the same structures the error was 0.26 eV (30%) in HSE06-D3(BJ), 0.28 eV (33%) in rev-vdW-DF2, 0.48 eV (56%) in RPBE. Of 5 differences over 0.3 eV between those cases, r²SCAN+rVV10 had the right sign in 3, and was off by 0.45 eV (55%) on average. One reference was measured in supercritical CO₂, and one is our slope through two measured rates. No barrier of a metal precursor, or on a nitride, was checked. As a rough test of energies, one molecule's ligand exchanges in r²SCAN+rVV10 released this share of a whole cycle's measured heat, which includes the film's condensation: 72% for Al₂O₃. RPBE has no dispersion term, so can put a state that dispersion binds, as it does a large adsorbed molecule, far too high. The methods' agreement is therefore also counted without it."], "members": [{"member": "Cl", "note": "Its own record lists a doubt.", "r²SCAN+rVV10": -0.95, "HSE06-D3(BJ)": -0.79, "rev-vdW-DF2": -0.75, "RPBE": -0.19, "ωB97M-V": -0.93}, {"member": "Et", "note": "Its own record lists a doubt.", "r²SCAN+rVV10": -0.93, "HSE06-D3(BJ)": -0.77, "rev-vdW-DF2": -0.72, "RPBE": -0.15, "ωB97M-V": -0.87}, {"member": "Me", "r²SCAN+rVV10": -0.97, "HSE06-D3(BJ)": -0.77, "rev-vdW-DF2": -0.76, "RPBE": -0.07, "ωB97M-V": -0.85}, {"member": "NMe₂", "note": "Its own record lists a doubt. Its path starts with one bond already parted, for which no saddle was located. Its largest rise ends at a product far above its lowest.", "r²SCAN+rVV10": -1.0, "HSE06-D3(BJ)": -0.84, "rev-vdW-DF2": -0.8, "RPBE": -0.18, "ωB97M-V": -0.89}], "agreement": {"margin": 0.03, "all methods but RPBE": {"on_each_member's_sign": {"agree": 4, "disagree": 0}, "on_each_pair's_order": {"agree": 0, "disagree": 1, "too_close_to_tell": 5}}, "all methods": {"on_each_member's_sign": {"agree": 4, "disagree": 0}, "on_each_pair's_order": {"agree": 0, "disagree": 2, "too_close_to_tell": 4}}, "HSE06-D3(BJ) against r²SCAN+rVV10": {"on_each_member's_sign": {"agree": 4, "disagree": 0}, "on_each_pair's_order": {"agree": 2, "disagree": 0, "too_close_to_tell": 4}, "mean_difference": 0.17, "mean_absolute_difference_as_percent_of_the_mean_size": 17.7, "mean_absolute_difference_in_changes_between_members_as_percent_of_their_mean_size": 52.2}, "rev-vdW-DF2 against r²SCAN+rVV10": {"on_each_member's_sign": {"agree": 4, "disagree": 0}, "on_each_pair's_order": {"agree": 3, "disagree": 0, "too_close_to_tell": 3}, "mean_difference": 0.205, "mean_absolute_difference_as_percent_of_the_mean_size": 21.3, "mean_absolute_difference_in_changes_between_members_as_percent_of_their_mean_size": 17.4}, "ωB97M-V against r²SCAN+rVV10": {"on_each_member's_sign": {"agree": 4, "disagree": 0}, "on_each_pair's_order": {"agree": 0, "disagree": 1, "too_close_to_tell": 5}, "mean_difference": 0.0775, "mean_absolute_difference_as_percent_of_the_mean_size": 8.1, "mean_absolute_difference_in_changes_between_members_as_percent_of_their_mean_size": 152.2}, "RPBE against r²SCAN+rVV10": {"on_each_member's_sign": {"agree": 4, "disagree": 0}, "on_each_pair's_order": {"agree": 0, "disagree": 1, "too_close_to_tell": 5}, "mean_difference": 0.815, "mean_absolute_difference_as_percent_of_the_mean_size": 84.7, "mean_absolute_difference_in_changes_between_members_as_percent_of_their_mean_size": 200.0}}}, {"quantity": "the reaction energy, in eV", "methods_and_checks": ["Plane-wave PAW DFT on slabs in the DFT code, with no zero-point terms. A learned potential proposed the structures, r²SCAN+rVV10 converged them, and any other method is a single point on those. This sort of step missed our check against measurements. Against 4 measured apparent activation energies, of silanes with silica's OH and of water with Al–CH₃, with zero-point terms added, r²SCAN+rVV10 was off by 0.27 eV on average (31% of their mean size), and too low in 2. On the same structures the error was 0.26 eV (30%) in HSE06-D3(BJ), 0.28 eV (33%) in rev-vdW-DF2, 0.48 eV (56%) in RPBE. Of 5 differences over 0.3 eV between those cases, r²SCAN+rVV10 had the right sign in 3, and was off by 0.45 eV (55%) on average. One reference was measured in supercritical CO₂, and one is our slope through two measured rates. No barrier of a metal precursor, or on a nitride, was checked. As a rough test of energies, one molecule's ligand exchanges in r²SCAN+rVV10 released this share of a whole cycle's measured heat, which includes the film's condensation: 72% for Al₂O₃. RPBE has no dispersion term, so can put a state that dispersion binds, as it does a large adsorbed molecule, far too high. The methods' agreement is therefore also counted without it."], "members": [{"member": "Cl", "note": "Its own record lists a doubt.", "r²SCAN+rVV10": 0.2, "HSE06-D3(BJ)": 0.32, "rev-vdW-DF2": 0.22, "RPBE": 0.21, "ωB97M-V": 0.2}, {"member": "Et", "note": "Its own record lists a doubt.", "r²SCAN+rVV10": -1.78, "HSE06-D3(BJ)": -1.62, "rev-vdW-DF2": -1.62, "RPBE": -1.89, "ωB97M-V": -1.72}, {"member": "Me", "r²SCAN+rVV10": -1.77, "HSE06-D3(BJ)": -1.6, "rev-vdW-DF2": -1.6, "RPBE": -1.63, "ωB97M-V": -1.72}, {"member": "NMe₂", "note": "Its own record lists a doubt. Its largest rise ends at a product far above its lowest.", "r²SCAN+rVV10": -0.58, "HSE06-D3(BJ)": -0.57, "rev-vdW-DF2": -0.52, "RPBE": -1.28, "ωB97M-V": -0.59}], "agreement": {"margin": 0.03, "all methods but RPBE": {"on_each_member's_sign": {"agree": 4, "disagree": 0}, "on_each_pair's_order": {"agree": 5, "disagree": 0, "too_close_to_tell": 1}}, "all methods": {"on_each_member's_sign": {"agree": 4, "disagree": 0}, "on_each_pair's_order": {"agree": 5, "disagree": 0, "too_close_to_tell": 1}}, "HSE06-D3(BJ) against r²SCAN+rVV10": {"on_each_member's_sign": {"agree": 4, "disagree": 0}, "on_each_pair's_order": {"agree": 5, "disagree": 0, "too_close_to_tell": 1}, "mean_difference": 0.115, "mean_absolute_difference_as_percent_of_the_mean_size": 10.6, "mean_absolute_difference_in_changes_between_members_as_percent_of_their_mean_size": 7.3}, "rev-vdW-DF2 against r²SCAN+rVV10": {"on_each_member's_sign": {"agree": 4, "disagree": 0}, "on_each_pair's_order": {"agree": 5, "disagree": 0, "too_close_to_tell": 1}, "mean_difference": 0.102, "mean_absolute_difference_as_percent_of_the_mean_size": 9.5, "mean_absolute_difference_in_changes_between_members_as_percent_of_their_mean_size": 7.7}, "ωB97M-V against r²SCAN+rVV10": {"on_each_member's_sign": {"agree": 4, "disagree": 0}, "on_each_pair's_order": {"agree": 5, "disagree": 0, "too_close_to_tell": 1}, "mean_difference": 0.025, "mean_absolute_difference_as_percent_of_the_mean_size": 2.8, "mean_absolute_difference_in_changes_between_members_as_percent_of_their_mean_size": 3.6}, "RPBE against r²SCAN+rVV10": {"on_each_member's_sign": {"agree": 4, "disagree": 0}, "on_each_pair's_order": {"agree": 5, "disagree": 0, "too_close_to_tell": 1}, "mean_difference": -0.165, "mean_absolute_difference_as_percent_of_the_mean_size": 22.2, "mean_absolute_difference_in_changes_between_members_as_percent_of_their_mean_size": 37.0}}}]}